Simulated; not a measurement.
{"formula": "Tl3SmHo2S6", "space_group": "C2/m", "property": "orbital make-up of the electronic states", "method": {"name": "r²SCAN+rVV10, with Löwdin's projections of the states", "program": "our DFT code", "known_error": "In our tests on 61 crystals, our DFT code and VASP agreed within 0.05 eV on a centre and 1 point on a share nine times in ten, but another choice of orbitals often changes a share by 10 to 60% of itself, and typically moves a centre by 0.1 eV, or by 0.3 for an early metal's d and 0.7 for a metal's p."}, "notes": ["Our DFT code projects the states on free atoms' orbitals, made orthogonal by Löwdin's method, and our own script averages over energy, so counts and shares are approximate.", "A shell's centre is the mean energy of the middle 80% of its filled states, over all its element's atoms, and its marks are the means around their 10% and 90% points. Its count includes its share of the bonds, so a formally empty shell has one too.", "Energies are from the valence-band top, and states are counted down to −17 eV. A shell may have gaps between its marks, so its centre is a mean and needn't be a level. Weight in a distant band can pull a mark far out, and the centre too.", "The shares of the highest filled and the lowest empty state are means over any states that are degenerate with them. Those within 0.3 eV can differ, since a flatter band nearby can outweigh that state.", "The rest of the states lies in shells that aren't named, such as most elements' outer s, or in no orbital, as between the atoms. Most metals' empty p shells aren't projected on, so their neighbours' counts and shares take in part of that weight.", "The d shells of Sm and Ho are wide enough to take in part of the neighbours' states, so their weight in the filled states can be too high.", "These states are calculated without spin–orbit coupling, which would split Tl 6p.", "The remaining notes are on the crystal's structure and ground state.", "Sm and Ho are calculated as trivalent, with their 4f electrons held in the core, so those moments and levels are left out. Their PAW files are pslibrary's, regenerated with an added f projector that was set by agreement with VASP.", "Sm's empty 4f level may really lie below the conduction band, and narrow the gap.", "The gap in r²SCAN+rVV10 is typically 20 to 30% too narrow, by our tests.", "With spin–orbit coupling a gap in r²SCAN+rVV10 is usually too narrow, so it needn't be nearer the real one than the gap without.", "The ground state's values with spin–orbit coupling are our DFT code's without it, plus the changes that VASP finds in r²SCAN, since our DFT code can't add it with our PAW files that hold 4f electrons in the core."], "caution": "The crystal's structure or ground state is in some doubt; see the notes after the results.", "values": {"filled_shells": {"Tl 6s": {"electrons_per_atom": 1.9, "centre_eV": -4.6, "lower_mark_eV": -6.2, "upper_mark_eV": -1.4}, "Tl 6p": {"electrons_per_atom": 0.9, "centre_eV": null, "lower_mark_eV": null, "upper_mark_eV": -2.2}, "Sm 5d": {"electrons_per_atom": 1.8, "centre_eV": null, "lower_mark_eV": null, "upper_mark_eV": -1.7}, "Ho 5d": {"electrons_per_atom": 1.8, "centre_eV": null, "lower_mark_eV": null, "upper_mark_eV": -1.8}, "S 3p": {"electrons_per_atom": 4.7, "centre_eV": -2.6, "lower_mark_eV": -4.3, "upper_mark_eV": -1.4}}, "shares_within_0.3_eV_of_the_valence_band_top_percent": {"S 3p": 76, "Tl 6s": 20, "Ho 5d": 1, "Tl 6p": 1, "the rest": 2}, "shares_within_0.3_eV_of_the_conduction_band_bottom_percent": {"Tl 6p": 31, "Ho 5d": 25, "Sm 5d": 19, "S 3p": 12, "Tl 6s": 1, "the rest": 12}, "shares_of_the_highest_filled_state_percent": {"S 3p": 78, "Tl 6s": 20, "the rest": 2}, "shares_of_the_lowest_empty_state_percent": {"Tl 6p": 67, "S 3p": 18, "the rest": 14}}, "structure": {"cell": {"a": 6.935, "b": 12.009, "c": 7.804, "beta": 107.22}, "sites": [["Tl", "2a", 0, 0, 0], ["Tl", "4g", 0, 0.3346, 0], ["Sm", "2d", 0, 0.5, 0.5], ["Ho", "4h", 0, 0.1667, 0.5], ["S", "4i", 0.2261, 0, 0.6996], ["S", "8j", 0.2374, 0.3297, 0.7013]], "relaxed_in": "r²SCAN+rVV10", "starting_structure": "a calculated one from the Alexandria database"}, "ground_state": {"method": "r²SCAN+rVV10", "program": "our DFT code", "energy_above_hull_meV_per_atom": 2, "magnetic_order_without_4f_moments": "none"}, "notes_on_the_results": {"notes": ["Part of Tl 6p lies far down, among the s bands, which pull its lower mark down to −12.5 eV, and can pull its centre too, which comes out at −5.05 eV, so neither is given as a value.", "Part of Sm 5d lies far down, among the s bands, which pull its lower mark down to −12.0 eV, and can pull its centre too, which comes out at −3.90 eV, so neither is given as a value.", "Part of Ho 5d lies far down, among the s bands, which pull its lower mark down to −12.4 eV, and can pull its centre too, which comes out at −4.02 eV, so neither is given as a value.", "The remaining notes are on the crystal's structure and ground state.", "The ground state's band edges weren't searched for again with spin–orbit coupling, so its gap with that may be too wide."]}, "run_times": {"this_property": ["Our DFT code, r²SCAN+rVV10 single point with density of states (12 atoms, 100 k-points, 800-point k-mesh for the density of states): 44 s on 16 vCPUs (Intel Xeon)."]}}